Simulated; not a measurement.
{"what": "The passage of one Al atom through monolayer 1H-MoS₂ with one S vacancy in the upper face, at 6% biaxial tension.", "series": ["Metals through monolayer 1H-MoS₂ with one S vacancy in the upper face, at 6% biaxial tension (the metal changes)", "Al through monolayer 1H-MoS₂ with one S vacancy in the upper face, under biaxial tension (the strain changes)"], "method": "Plane-wave PAW DFT in our DFT code, with a smooth cutoff about 450 eV, Gaussian smearing of 0.01 eV, a dipole correction and a search for lower electronic states at each minimum and top. Structures, and every value that names no other method, are from r²SCAN+rVV10 on Γ alone, at its own lattice constant. The values of HSE06+rVV10, rev-vdW-DF2, RPBE are single points at those structures, and not their own minima or saddles. HSE06's rVV10 has our DFT code's own fitted damping. RPBE has no dispersion. Each value under energies includes the change that r²SCAN+rVV10 gave on a Γ-centred 3×3 k-mesh. The periodic cell is neutral, with one guest, and the sheet free-standing, with no substrate, metal film or field. Energies are static, with no zero-point or thermal terms, and with collinear spin and no spin–orbit coupling.", "search": "The learned potential PET-MAD-S 1.6 proposed the structures: it dropped the atom on up to ten spots of each face (or of one, where they're alike) and put it at 16 random places in the sheet, all within 2.5 Å of the defect's middle, and relaxed 14 ways through, of which 3 had their minima relaxed in DFT. The minima and tops given here were then relaxed in r²SCAN+rVV10, with every atom free and the cell fixed, the tops by a climbing elastic band. The atom was also dropped into the widest channel in r²SCAN+rVV10 itself. The path is the lowest over all those hops, which may be joined through copies by symmetry. Hops that looked far lower than the highest weren't climbed. No path was tried on which the atom stays behind in place of one of the sheet's, so a lower route may exist.", "lab_check": "The barriers are unchecked, as we found no measured one for a metal's passage through a known opening. Against related measurements, mostly on supported sheets or bulk crystals, r²SCAN+rVV10 missed two of our marks. Taking a top under the free atom's energy plus 0.3 eV as passable, it gave 4 of 5 reported outcomes (3 of them inferred with DFT's help), but not the only one that was blocked, Au at bilayer silica. For K on graphene it gave a binding 46% (0.46 eV) stronger, and a height just over 7% lower, than those on graphite, against marks of 25% and 7%. It met our marks on 6 bond lengths in graphene's holes (1.2% off on average; 4 are EXAFS fits of N-doped carbon powders) and on adatoms' sites and magnetism (5 of 6 right, but not Co's site).", "known_errors": "The search can miss a lower path or minimum. A second one, with other random starts and twice the effort, moved 5 of 58 random cases' barriers by over 0.1 eV: one down by 0.4 eV (53%), and four up by 8 to 14%. Another learned potential led DFT to a barrier over 0.1 eV lower in 2 of 27 (by 4 to 5%), and to such a deeper minimum in 1 of 28 (by 7% of its binding). Cells about twice as large moved 10 barriers by 0.05 eV on average (1.5% of their mean, but 45% of the smallest), and their binding energies by up to 7%, though the cases that depend most on the k-mesh weren't among them. In 4 cases VASP, on the same structures, differed by up to 0.02 eV in the barrier (at most 8%) and up to 0.13 eV in the binding energy (29% of that one).", "definitions": "A minimum counts if the guest has pulled none of the sheet's atoms from its place and lies within 3.3 Å of the defect's axis, or else only where no other was found. A landing is the lowest such one that an atom dropped from that side relaxed into, which can lie within the sheet, or at which the proposed paths stopped at over 2.1 Å from the middle on that side, if the way from there has the same top. A barrier is the path's top over that landing, so it leaves out the energy to get away again afterwards. The binding energy is the free atom's and the empty sheet's, less that of the deepest minimum that counts, which needn't lie on the path. A height is over the sheet's middle plane, as that lies about the atom. The solid metal is fcc Al.", "empty_sheet": {"cell": "Mo27S53", "unstrained_lattice_constant_A": 3.172, "faces_are_alike": false, "widest_straight_channel_radius_to_the_nuclei_A": 1.95, "cell_moment_muB": {"r²SCAN+rVV10": 2.0, "HSE06+rVV10": 2.0, "rev-vdW-DF2": 2.0, "RPBE": 2.0}, "highest_filled_and_lowest_empty_level_from_the_upper_vacuum_eV": {"r²SCAN+rVV10": [-5.76, -5.29], "HSE06+rVV10": [-6.08, -5.24]}, "about": "This is the lowest form that was found from starts near the plain cut. One whose atoms have hopped to other sites could be lower.", "largest_move_as_the_opening_relaxed_A": 0.72}, "free_atom_moment_muB": {"r²SCAN+rVV10": 1.0, "HSE06+rVV10": 1.0, "rev-vdW-DF2": 1.0, "RPBE": 1.0}, "outcome": "On the way from below the atom meets a trap, out of which it has to climb about 2.0 eV in r²SCAN+rVV10, more than the barrier from that side. In r²SCAN+rVV10 the cell's moment is 1 μB at the upper landing and 3 at the top, so the barrier assumes that the spin changes freely on the way.", "energies": {"barrier_from_above_eV": {"r²SCAN+rVV10": 2.08, "HSE06+rVV10": 1.47, "rev-vdW-DF2": 2.68, "RPBE": 2.56}, "barrier_from_below_eV": {"r²SCAN+rVV10": 0.96, "HSE06+rVV10": 0.45, "rev-vdW-DF2": 1.5, "RPBE": 1.59}, "binding_energy_eV": {"r²SCAN+rVV10": 4.04, "HSE06+rVV10": 4.06, "rev-vdW-DF2": 4.07, "RPBE": 3.46}, "top_over_the_free_atom_eV": {"r²SCAN+rVV10": -1.95, "HSE06+rVV10": -2.59, "rev-vdW-DF2": -1.39, "RPBE": -0.9}, "deepest_minimum_over_the_solid_metal_eV": {"r²SCAN+rVV10": -0.3}, "top_over_the_solid_metal_eV": {"r²SCAN+rVV10": 1.78}, "deepest_minimum_over_an_adatom_on_the_perfect_sheet_eV": {"r²SCAN+rVV10": -1.57, "HSE06+rVV10": -1.31, "rev-vdW-DF2": -1.75, "RPBE": -1.64}, "top_over_an_adatom_on_the_perfect_sheet_eV": {"r²SCAN+rVV10": 0.51, "HSE06+rVV10": 0.16, "rev-vdW-DF2": 0.92, "RPBE": 0.92}}, "agreement": {"barrier_from_above": "The 4 functionals span 1.21 eV (58% of r²SCAN+rVV10's value), and agree on the sign.", "binding_energy": "The 4 functionals span 0.61 eV (15% of r²SCAN+rVV10's value), and agree on the sign.", "top_over_the_free_atom": "The 4 functionals span 1.69 eV (87% of r²SCAN+rVV10's value), and agree on the sign."}, "rates": {"about": "log₁₀ of the passages a second of an atom at the upper landing, by Arrhenius's law with an assumed, and not calculated, attempt frequency of 10¹³ per second. It leaves out getting away on the far side, and the atom's leaving by easier ways.", "at_100_C": {"r²SCAN+rVV10": -15.1, "HSE06+rVV10": -6.9, "rev-vdW-DF2": -23.2, "RPBE": -21.6, "spread_in_decades": 16.3}, "at_400_C": {"r²SCAN+rVV10": -2.6, "HSE06+rVV10": 2.0, "rev-vdW-DF2": -7.1, "RPBE": -6.2, "spread_in_decades": 9.1}}, "landing_from_above": {"height_A": 1.15, "nearest_neighbours_A": {"Mo": [2.56, 2.56, 2.56]}, "guest_hirshfeld_moment_muB": 0.01, "guest_bader_charge_e": 1.42, "largest_move_of_a_sheet_atom_A": 0.43, "cell_moment_muB": {"r²SCAN+rVV10": 1.0, "HSE06+rVV10": 1.0, "rev-vdW-DF2": 1.0, "RPBE": 1.0}, "highest_filled_and_lowest_empty_level_from_the_upper_vacuum_eV": {"r²SCAN+rVV10": [-5.68, -5.57], "HSE06+rVV10": [-6.0, -5.67]}}, "landing_from_below": {"height_A": -3.14, "nearest_neighbours_A": {"S": [2.55, 2.61, 2.63], "Mo": [3.11]}, "guest_hirshfeld_moment_muB": 0.01, "guest_bader_charge_e": 1.0, "largest_move_of_a_sheet_atom_A": 0.47, "cell_moment_muB": {"r²SCAN+rVV10": 1.0, "HSE06+rVV10": 1.0, "rev-vdW-DF2": 1.0, "RPBE": 1.0}, "highest_filled_and_lowest_empty_level_from_the_upper_vacuum_eV": {"r²SCAN+rVV10": [-5.73, -5.27], "HSE06+rVV10": [-6.03, -5.25]}}, "top_of_the_path": {"height_A": 0.0, "nearest_neighbours_A": {"S": [2.23, 2.4, 2.4, 2.42, 2.42], "Mo": [2.32, 2.51, 2.58]}, "guest_hirshfeld_moment_muB": 0.05, "guest_bader_charge_e": 2.33, "largest_move_of_a_sheet_atom_A": 0.84, "cell_moment_muB": {"r²SCAN+rVV10": 3.0, "HSE06+rVV10": 3.0, "rev-vdW-DF2": 3.0, "RPBE": 3.0}, "highest_filled_and_lowest_empty_level_from_the_upper_vacuum_eV": {"r²SCAN+rVV10": [-5.83, -5.47], "HSE06+rVV10": [-6.17, -5.53]}, "energy_of_bending_the_sheet_alone_eV": 2.35}, "path": {"about": "From above to below, in r²SCAN+rVV10, without the finer mesh. Energies count from the landing from above, and the images' include the smearing's entropy.", "steps": [{"minimum_eV": 0.0, "height_A": 1.15, "nearest_neighbours_A": {"Mo": [2.56, 2.56, 2.56]}}, {"hop": "climbed", "top_eV": 2.01, "images_height_A": [1.15, 1.28, 0.59, 0.0, -0.99, -1.49, -2.47, -3.09, -3.14], "images_eV": [0.0, 1.06, 1.77, 2.01, 1.7, 0.26, 1.6, 1.33, 1.13], "images_cell_moment_muB": [1.0, 1.0, 1.0, 3.0, 1.0, 1.0, 1.0, 1.0, 1.0], "its_dips_relaxed": [{"minimum_eV": 0.0, "height_A": -1.34, "nearest_neighbours_A": {"Mo": [2.56, 2.56, 2.56]}}]}, {"minimum_eV": 1.13, "height_A": -3.14, "nearest_neighbours_A": {"S": [2.55, 2.61, 2.63], "Mo": [3.11]}}], "crosses_this_far_from_the_axis_A": 2.1, "higher_paths_tops_eV": [2.12, 2.52]}, "structures": {"about": "Cartesian positions in Å, from r²SCAN+rVV10, of the guest and of 24 of the sheet's atoms about its way.", "cell": [[15.132, 8.737, 0.0], [-15.132, 8.737, 0.0], [0.0, 0.0, 17.0]], "empty": ["Mo 3.39 -1.95 -0.01", "Mo 1.92 1.11 -0.10", "S 3.41 0.02 1.49", "S 3.48 -0.01 -1.54", "Mo -1.92 1.11 -0.10", "S 0.00 0.00 -0.84", "Mo -3.39 3.94 0.00", "S -1.72 2.94 1.49", "S -1.73 3.02 -1.54", "Mo 0.00 3.91 -0.01", "S 1.72 2.94 1.49", "S 1.73 3.02 -1.54", "S 0.00 5.83 1.49", "S 0.00 5.84 -1.50", "Mo 3.39 3.94 0.00", "Mo -3.39 -1.95 -0.01", "S -1.69 -2.96 1.49", "S -1.75 -3.01 -1.54", "Mo 0.00 -2.22 -0.10", "S 1.69 -2.96 1.49", "S 1.75 -3.01 -1.54", "Mo -5.11 0.97 -0.01", "S -3.41 0.02 1.48", "S -3.48 -0.01 -1.54"], "landing_from_above": ["Al 0.00 0.00 1.31", "Mo 3.39 -1.96 0.01", "Mo 1.87 1.08 -0.06", "S 3.41 0.02 1.50", "S 3.45 -0.03 -1.52", "Mo -1.87 1.08 -0.06", "S 0.00 0.00 -1.26", "Mo -3.38 3.93 -0.01", "S -1.72 2.95 1.50", "S -1.70 3.00 -1.52", "Mo 0.00 3.91 0.01", "S 1.72 2.95 1.50", "S 1.70 3.00 -1.52", "S 0.00 5.85 1.50", "S 0.00 5.85 -1.49", "Mo 3.38 3.93 -0.01", "Mo -3.39 -1.96 0.01", "S -1.69 -2.96 1.50", "S -1.75 -2.97 -1.52", "Mo 0.00 -2.16 -0.06", "S 1.69 -2.96 1.50", "S 1.75 -2.97 -1.52", "Mo -5.09 0.96 -0.01", "S -3.41 0.02 1.50", "S -3.45 -0.03 -1.52"], "landing_from_below": ["Al 1.53 0.90 -3.13", "Mo 3.37 -1.96 0.00", "Mo 1.82 1.02 -0.04", "S 3.38 -0.02 1.49", "S 3.42 -0.02 -1.55", "Mo -1.83 1.05 -0.08", "S 0.00 0.00 -1.31", "Mo -3.38 3.91 0.00", "S -1.70 2.92 1.48", "S -1.71 2.99 -1.54", "Mo -0.02 3.91 0.00", "S 1.68 2.92 1.48", "S 1.68 2.97 -1.54", "S -0.01 5.84 1.50", "S -0.01 5.85 -1.49", "Mo 3.38 3.90 -0.01", "Mo -3.36 -1.94 0.00", "S -1.67 -2.91 1.49", "S -1.72 -2.96 -1.54", "Mo 0.01 -2.10 -0.07", "S 1.68 -2.92 1.48", "S 1.73 -2.98 -1.55", "Mo -5.07 0.96 0.00", "S -3.36 0.00 1.49", "S -3.43 -0.01 -1.54"], "top_of_the_path": ["Al -0.06 2.15 -0.02", "Mo 3.45 -2.03 -0.02", "Mo 2.17 0.87 -0.02", "S 3.59 -0.13 1.54", "S 3.59 -0.13 -1.58", "Mo -2.31 1.02 -0.02", "S -0.16 -0.08 -0.02", "Mo -3.37 3.97 -0.02", "S -1.68 3.09 1.48", "S -1.68 3.09 -1.52", "Mo 0.02 4.47 -0.02", "S 1.66 2.97 1.48", "S 1.66 2.97 -1.51", "S 0.00 6.19 1.57", "S 0.00 6.18 -1.61", "Mo 3.35 3.89 -0.02", "Mo -3.43 -1.99 -0.02", "S -1.73 -3.00 1.51", "S -1.73 -3.00 -1.55", "Mo 0.03 -2.35 -0.02", "S 1.76 -3.04 1.51", "S 1.76 -3.04 -1.55", "Mo -5.22 0.85 -0.02", "S -3.60 -0.09 1.57", "S -3.60 -0.09 -1.61"]}, "run_times": ["relaxation with r²SCAN+rVV10 in our DFT code (3 atoms): 6 s on 8 vCPUs (AMD EPYC).", "starting structures, relaxed by the learned potential PET-MAD-S 1.6 (80 atoms): 43 s on 4 vCPUs (AMD EPYC).", "r²SCAN+rVV10 relaxations in our DFT code, with searches for lower electronic states, 25 runs (80 to 81 atoms): 198 to 1,289 s each on 16 vCPUs (AMD EPYC, AMD EPYC 9755, Intel Xeon 6975P-C).", "a search for resting places and paths, by the learned potential PET-MAD-S 1.6 (81 atoms): 1,082 s on 8 vCPUs (AMD EPYC).", "r²SCAN+rVV10 climbing elastic band in our DFT code, with a search for lower electronic states at its top, 6 runs (81 atoms): 1,088 to 2,023 s each on 16 vCPUs (AMD EPYC, Intel Xeon).", "single points in our DFT code, with searches for lower electronic states, by r²SCAN+rVV10, rev-vdW-DF2, RPBE, 5 runs (1 to 81 atoms): 148 to 1,816 s each on 16 vCPUs (AMD EPYC, Intel Xeon, Intel Xeon 6975P-C).", "HSE06+rVV10 single point in our DFT code, started from r²SCAN+rVV10's, with searches for lower electronic states, 3 runs (81 atoms): 1,906 to 7,322 s each on 16 vCPUs (Intel Xeon, Intel Xeon 6975P-C).", "single points in our DFT code, with searches for lower electronic states, by r²SCAN+rVV10 (80 atoms): 1,136 s on 16 vCPUs (Intel Xeon).", "HSE06+rVV10 single point in our DFT code, started from r²SCAN+rVV10's, with searches for lower electronic states, 2 runs (1 to 80 atoms): 21 to 38 s each on one H200.", "r²SCAN+rVV10 relaxation of the solid metal in our DFT code (1 atoms): 6 s on 8 vCPUs (AMD EPYC)."]}